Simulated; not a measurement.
{"formula": "Ti2C", "space_group": "Fd-3m", "property": "electric field gradients and quadrupole couplings", "method": {"name": "r²SCAN", "program": "dft", "known_error": "In our tests on 74 crystals, 83 quadrupole couplings of various elements lay typically 10% from the measured ones, and within 25% four times in five, though small ones can be far off."}, "notes": ["The gradients are for atoms at rest. Vzz is the tensor's principal value of largest size. A coupling is the size of eQVzz/h, for the isotope's tabulated quadrupole moment Q (Stone, IAEA, INDC(NDS)-0833, 2021)."], "caution": "Some of these results are doubtful; see the notes after them.", "structure": {"origin_choice": 2, "cell": {"a": 8.621}, "sites": [["Ti", "32e", 0.2437, 0.2437, 0.2437], ["C", "16c", 0, 0, 0]], "relaxed_in": "r²SCAN", "starting_structure": "a calculated one from the Materials Project"}, "values": {"sites": {"Ti": {"Vzz_1e21_V_per_m2": -0.24, "asymmetry": 0.0, "Vzz_axis": "along ⟨111⟩", "isotope": "49Ti", "quadrupole_coupling_size_MHz": 1.4, "highest_NQR_line_MHz": 0.301}, "C": {"Vzz_1e21_V_per_m2": -0.5, "asymmetry": 0.0}}}, "ground_state": {"method": "r²SCAN", "program": "dft", "energy_above_hull_meV_per_atom": 5, "magnetic_order": "none"}, "notes_on_the_results": {"notes": ["At Ti, a coarser mesh of k-points changes the gradient by 6%.", "At C, a coarser mesh of k-points may change the gradient by up to a quarter, or by 0.04 × 10²¹ V/m² where it is small."]}, "run_times": {"this_property": ["r²SCAN single point with electric field gradients, 2 runs (12 atoms): 4 s (8×8×8 k-mesh) and 9 s (11×11×11 k-mesh) on 4 vCPUs (AMD EPYC)."]}}